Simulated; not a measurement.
{"fragment": "SiCH3", "formula": "SiCH3", "face": "C54-TiSi₂(131)", "about": "Part of a network of reactions for the thermal atomic layer deposition of TiSi2 on itself. The slab was cut from the crystal at rev-vdW-DF2's lattice (a = 4.805, b = 8.267, c = 8.541 Å), and is 7.5 Å thick, with its lowest 50% of atoms held and Si and Ti outermost. In rev-vdW-DF2 its surface energy is 10% above that of the lowest face that was tried, (111), at chemical potentials midway between those of the film's equilibria with its two neighbouring solids. In rev-vdW-DF2's tests of this slab with Cl, CO and an adatom, a finer k-mesh than the energies' moved an energy of adsorption by up to 0.01 eV (0.8%), a wider cell (where the site was the same) by 0.008 eV (0.5%), and more held layers by 0.01 eV (0.7%), where the percentages are of those energies' mean size. By rev-vdW-DF2's static energies this ending would take up more Si even at the film's Si-poor limit, so a lone fragment here binds to a face that would probably be partly covered. The film is taken to be this form of the crystal, though it may grow in another, or be amorphous.", "method": "Plane-wave PAW DFT. rev-vdW-DF2 made the structures and vibrations, from starts that learned potentials proposed, and r²SCAN+rVV10, optB88-vdW and RPBE are single points on those structures. optB88-vdW is close kin to rev-vdW-DF2, so their agreement shows little, and RPBE has no dispersion, so it binds large fragments too weakly. A star marks what is adsorbed. Each fragment is alone in its cell on a clean face, where a film that grows is crowded and rough. Energies are electronic, with no zero-point energy unless they say so. The slab is Ti24Si48, with its lowest 36 atoms held, in a cell of 1.11 nm² by 25 Å, with a dipole correction. Its k-mesh is 2×2 shifted for structures and 3×3 shifted for energies, which are extrapolated from a Gaussian smearing of 0.2 eV. Each energy had a search for lower electronic states. rev-vdW-DF2's also tested for a magnet, and the other methods have spin only where it found one. Free molecules and solids were relaxed in rev-vdW-DF2 too, in cells and meshes of their own, and each method has one cutoff for them and the slab. Atoms count as bonded within 1.22 times the sum of their covalent radii plus 0.1 Å, and hollows of different stacking aren't told apart. Wavenumbers are with the slab held still, so by the reduced mass the stretch of a bond to one of its atoms is too low, by up to about half where that atom is much the lighter.", "search": "The learned potential PET-MAD relaxed 40 starts, which were made by docking it at random sites. It then tried 16 changes to the lowest. Another learned potential relaxed 96 more starts. DFT relaxed 2 of the proposed structures.", "known_errors": ["Against 9 binding energies of H, O and small molecules on Ru, Rh and Ir, derived from measurements, the mean absolute error was 0.33 eV (29% of the mean size) in rev-vdW-DF2, 0.49 (43%) in r²SCAN+rVV10, 0.33 (29%) in optB88-vdW and 0.29 (25%) in RPBE. In rev-vdW-DF2, all of them were too strong. RPBE's error is mostly that of NH₃ and two alkanes, which it binds too weakly or not at all. In rev-vdW-DF2, 7 differences between them of over 0.2 eV (0.61 on average) were 25% off, and 100% had the right sign. So rev-vdW-DF2 missed our pass mark (0.2 eV and 25%, with differences under 50% off and 85% right in sign). Trends between faces are barely tested. No measured case had a halogen, a precursor or a large ligand, or was on Mo or a compound.", "A random 75 early fragments were searched again, about three times as hard and from another seed. In rev-vdW-DF2 that found a state over 0.1 eV lower (3% of a mean formation energy) in 6 of them, by at most 0.8 eV. The larger ones among them had had about 50 to 65 starts on PET-MAD, where later ones have 112."], "formation_energy_eV": {"reaction": "CH4(g) + SiH4(g) → SiCH3* + 2.5 H2(g)", "rev-vdW-DF2": -0.79, "r²SCAN+rVV10": -0.84, "optB88-vdW": -0.68, "RPBE": -0.3, "range": "0.54 eV, 83% of their mean size (0.16 eV without RPBE)", "signs": "agree"}, "in_rev-vdW-DF2": {"bonded": "Si to 3 Si and 2 Ti", "bonds_to_the_slab_Å": {"Si5–Si(s)": [2.36, 2.37, 2.49], "Si5–Ti(s)": [2.83, 2.89]}, "own_bonds_Å": {"C1–H2": 1.1, "C1–H3": 1.1, "C1–H4": 1.1, "C1–Si5": 1.9}, "bader_charge_e": -0.23, "bader_charges_e": {"C1": -0.7, "H2": 0.03, "H3": 0.03, "H4": 0.03, "Si5": 0.39}, "work_function_eV": {"clean": 4.38, "with_it": 4.15}, "d_band_centre_of_the_bonded_atoms_when_clean_eV": 0.95, "largest_move_of_a_slab_atom_Å": 0.18, "wavenumbers_cm-1": "72 84 91 195 240 275 672 743 752 1217 1398 1403 2942 3024 3026", "poses_and_their_eV_above_it_on_the_structures_mesh": [["Si to 3 Si and 2 Ti", 0.0], ["C to 1 Ti; H to 1 Ti; Si to 3 Si and 2 Ti", 0.06]], "structure_Å": "C1 0.00 0.00 2.99; H2 0.42 -0.96 3.31; H3 0.59 0.81 3.44; H4 -1.03 0.07 3.36; Si5 0.01 0.11 1.10; Si(s) 1.11 -1.08 -0.62; Si(s) -1.85 0.22 -0.55; Si(s) -0.09 2.19 -0.04; Ti(s) 2.48 0.99 -0.11; Ti(s) -1.13 -2.18 -0.11"}, "run_times": ["a search for a fragment's poses with the learned potential PET-MAD (77 atoms): 141 s on 16 vCPUs (Intel Xeon).", "relaxations with a learned potential, and not DFT (77 atoms): 12 s on one shared H100.", "rev-vdW-DF2 relaxation of a slab, 3 runs (72 to 77 atoms): 31 to 167 s each on 16 vCPUs (AMD EPYC, Intel Xeon).", "rev-vdW-DF2 single point on a slab, with a search for lower electronic states, 4 runs (72 to 77 atoms): 14 to 849 s each on 16 vCPUs (AMD EPYC, Intel Xeon).", "r²SCAN+rVV10 single point on a slab, with a search for lower electronic states, 2 runs (72 to 77 atoms): 82 to 104 s each on 16 vCPUs (AMD EPYC).", "optB88-vdW single point on a slab, with a search for lower electronic states, 2 runs (72 to 77 atoms): 31 to 82 s each on 16 vCPUs (AMD EPYC, Intel Xeon).", "RPBE single point on a slab, with a search for lower electronic states, 2 runs (72 to 77 atoms): 27 to 40 s each on 16 vCPUs (AMD EPYC, Intel Xeon).", "rev-vdW-DF2 force constants of an adsorbate by finite differences in the DFT code (77 atoms): 658 s on 16 vCPUs (Intel Xeon)."]}